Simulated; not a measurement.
{"formula": "Y6Cu5Al", "space_group": "Cmmm", "property": "relaxed structure and formation energy", "method": {"name": "r²SCAN", "program": "dft", "known_error": "On alloys and other crystals with few anions or none in our tests, it missed measured formation enthalpies by 0.05 eV per atom and volumes by 1.5% on average. Its competing phases and elements may have used any of our builds. Put on one zero, their energies agreed within 0.13 meV per atom in nine of ten, but about one magnetic run in fifty ended in another state."}, "notes": ["A learned potential took the relaxation's first steps, and DFT finished it. No distortion of lower symmetry was looked for, except any that an order of spins or orbitals brings, so the crystal may be unstable against one.", "The hull is built from a list of measured and predicted phases of these elements, in the same method. Most of those were relaxed by a learned potential and then loosely by DFT, which in a few left the potential's cell as it was.", "In our tests the cohesive energies of 22 transition metals missed by 0.4 eV per atom on average, and a compound carries its elements' errors in proportion.", "The states at the Fermi level are averaged over about 0.1 eV.", "A label such as Y1 counts that element's sites, in the structure's order.", "The formation energy is relative to hcp Y (ferromagnetic in r²SCAN, unlike the real metal; the moments lower that metal by about 40 meV per Y atom), fcc Cu and fcc Al.", "Our list of phases has no other structure of this formula, so none was compared."], "values": {"formation_energy_eV_per_atom": -0.25, "energy_above_hull_meV_per_atom": 34, "cohesive_energy_eV_per_atom": 4.23, "band_gap_eV": 0.0, "states_at_fermi_level_per_eV_per_atom": 0.55, "unenhanced_sommerfeld_coefficient_mJ_per_K2_per_mol_of_atoms": 1.29, "density_g_per_cm3": 5.7, "volume_Å3_per_atom": 21.31, "magnetic_order": "none", "dimensions_of_bonding": 3, "is_polar": false, "nearest_neighbours_Å": {"Y–Cu": 2.93, "Y–Al": 3.06}, "neighbours": {"Y1": "6 Cu (2 at 2.93, 2 at 2.98 and 2 at 3.00 Å), 2 Al at 3.06 Å and 6 Y (1 at 3.37, 4 at 3.51 and 1 at 3.67 Å)", "Y2": "7 Cu at 2.97 to 3.16 Å, 1 Al at 3.08 Å and 6 Y at 3.41 to 3.55 Å", "Cu1": "8 Y (4 at 2.98 and 4 at 3.06 Å) and 4 Cu at 3.49 Å", "Cu2": "8 Y (2 at 2.97, 2 at 3.00 and 4 at 3.01 Å) and 6 Cu (2 at 3.46, 2 at 3.49 and 2 at 3.53 Å)", "Cu3": "8 Y (2 at 2.93, 4 at 3.04 and 2 at 3.16 Å), 2 Al at 3.35 Å and 2 Cu at 3.53 Å", "Al": "8 Y (4 at 3.06 and 4 at 3.08 Å) and 4 Cu at 3.35 Å"}, "lowest_mixture_of_other_formulas": [{"formula": "YCu", "space_group": "Pnma", "share_of_atoms": 0.778, "formation_energy_eV_per_atom": -0.242, "structure_is_from": "the Materials Project"}, {"formula": "Y3Al2", "space_group": "I4/mcm", "share_of_atoms": 0.139, "formation_energy_eV_per_atom": -0.4, "structure_is_by_analogy": true}, {"formula": "YCuAl", "space_group": "P-62m", "share_of_atoms": 0.083, "formation_energy_eV_per_atom": -0.483, "structure_is_from": "the Materials Project"}], "energy_above_that_mixture_meV_per_atom": 34}, "structure": {"cell": {"a": 4.904, "b": 14.818, "c": 7.038}, "sites": [["Y", "4k", 0, 0, 0.2395], ["Y", "8n", 0, 0.3301, 0.2478], ["Cu", "2b", 0.5, 0, 0], ["Cu", "4i", 0, 0.1678, 0], ["Cu", "4j", 0, 0.154, 0.5], ["Al", "2c", 0.5, 0, 0.5]], "relaxed_in": "r²SCAN", "before_relaxation": {"source": "a calculated one from the Alexandria database", "space_group": "Cmmm", "cell": {"a": 4.935, "b": 14.875, "c": 7.068}, "sites": [["Y", "4k", 0, 0, 0.2405], ["Y", "8n", 0, 0.3307, 0.2481], ["Cu", "2b", 0.5, 0, 0], ["Cu", "4i", 0, 0.168, 0], ["Cu", "4j", 0, 0.1551, 0.5], ["Al", "2c", 0.5, 0, 0.5]]}}, "notes_on_the_results": {"notes": ["No lower state came from starting with parallel or opposed spins."]}, "run_times": {"relaxation_and_ground_state": ["The learned potential PET-MAD, first guess at the structure, which DFT may not use (12 atoms): 10 s on 4 vCPUs (AMD EPYC).", "r²SCAN single point, 8 runs (12 atoms): from 16 s (144 k-points, light settings) to 36 s (144 k-points, spin-polarised, light settings) on 4 vCPUs (AMD EPYC), summing to 3.6 min.", "r²SCAN single point, 4 runs: from 10 s (12 atoms, 360 k-points) to 19 s (24 atoms, 72 k-points, spin-polarised, light settings) on 16 vCPUs (AMD EPYC), summing to 57 s.", "r²SCAN relaxation, 2 runs (12 atoms): 12 s (144 k-points, 5 steps) and 17 s (360 k-points, 4 steps) on 16 vCPUs (AMD EPYC).", "r²SCAN single point with band energies (12 atoms, 200 k-points, bands at 190 k-points): 18 s on 16 vCPUs (AMD EPYC).", "Together these used 43 vCPU-minutes."]}}